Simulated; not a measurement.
{"subject": "A step of wet etching: the Ge–Si bond of Ge(OH)F₂–SiH₃, attacked in water by peracetic acid, as an oxidant, with 3 further water molecules", "context": "The cluster is a free molecule that stands for one site of SiGe, with no lattice to hold it. The etchant is met in mixtures of HF, H₂O₂ and acetic acid. Clusters and etchants are crossed systematically, so this needn't be a workable etch, and one step's rate isn't a film's etch rate.", "cluster_smiles": "[OH][Ge:1]([F])([F])[SiH3:2]", "etchant_smiles": "[OH:3][O:4]C(C)=O", "numbered_atoms": "1 is the centre, 2 leaves it, and 3 or an atom like it attacks, and parts from 4. Protons on N, O, S and halogens are free to move, so the names are of the starting forms.", "total_charge": 0, "method": {"search": "A learned potential (OrbMol-v2), with a correction for the solvent that we fitted to DFT, searched at random for the complexes, intermediates and saddles, with protons passing directly or by way of the other molecules. It kept only paths on which the named etchant breaks the named bond, though a water may bind the centre too, and which leave the cluster's other bonds whole. So an attack by another of the molecules, on another bond or on a capping group may be faster. Most of that search ran on a quicker network that we taught to copy the potential, which then refined the lowest. A further search sought only a 1,2-shift, in which the oxidant's O binds one end of the bond, and the other end moves on to it as the oxidant splits. All structures are closed shells, so no path by way of radicals, or of the solid's own electrons and holes, was searched.", "structures_and_vibrations": "B3LYP-D4 in PySCF, in a C-PCM continuum of water with SMD's radii (but at least 2 Å for metals), then converged the lowest candidates, followed each saddle downhill to both its ends by relaxations in short steps, and gave the vibrations, by differences of its forces. Its basis is def2-SVP on H to F, and def2-TZVP on heavier atoms without the main groups' f functions, with diffuse functions on N, chalcogens and halogens. Every structure, vibration and energy here is from DFT or beyond. ", "energies": "Final energies are single points by PySCF, in the def2-TZVPD basis with density fitting, in SMD's continuum of water at 25 °C, with SMD18's radii for Br and I and at least 2 Å for each metal. Elements past Kr have def2's scalar-relativistic core potentials, and there is no other relativity, no spin–orbit coupling and no counterpoise correction. The second continuum is C-PCM, with 1.2 times the van der Waals radii (1.32 Å for H, and at least 2.4 Å for metals) and no surface tensions. The values in a vacuum are on the same structures. There most ions with two or more negative charges don't bind their last electrons, which only the basis holds in. CCSD(T) is a composite estimate of its basis limit in a vacuum, with ωB97M-V's solvation energy added: Hartree–Fock in quadruple zeta, MP2's correlation extrapolated from triple and quadruple zeta (both by PySCF), and Psi4's DLPNO-CCSD(T) less its local MP2 in triple zeta, with its normal cut-offs, but for a tight one on pairs and looser ones on triples. The bases are jun-cc-pV(n+d)Z for H, B to F and Al to Cl, cc-pwCVnZ for the d block, and aug-cc-pwCVnZ less its highest diffuse shell for the heavier p block, with core potentials from Cu on. The d block's outer cores and the heavier p block's d shells are correlated, and other cores are frozen. On 14 small reactions of ours, the local approximation was 0.014 eV (0.6% of their mean size) from canonical CCSD(T) on average, and at most 0.04 eV (3%), and bound every complex a little too weakly.", "charges_and_bond_orders": "Charges, Wiberg's bond orders (both in intrinsic atomic orbitals) and frontier levels are ωB97M-V's in SMD. Atoms are numbered by their lines in that point's own structure, and angles are in degrees.", "free_energies": "A free energy adds to each method's energy the zero-point and thermal terms of a rigid rotor and harmonic oscillator, with Grimme's free-rotor entropy for soft modes, at 1 mol/L. Each state is the lowest arrangement that was found for it, with no symmetry number or entropy of conformers, so values are for one bond. Changes of conformer and of hydrogen bonds, the moves of protons away from an intermediate's centre or within the reactants' and products' complexes, and a metal's uptake of water are all taken to be fast.", "barriers_and_rates": "The barrier is the largest rise in free energy along the path, from the separate reactants, their complex, or any intermediate that is reached before that rise's top. B3LYP-D4, with estimated thermal terms, judges which minima off the path are so reached. But where such a minimum seemed deep enough to raise the barrier, and its way in lay within about 30 kJ/mol of that top, ωB97M-V at 25 °C settles it for all methods. Every method's barrier is along the path that is lowest by ωB97M-V, which needn't be its own lowest. Rates are Eyring's, with no tunnelling or recrossing. The continuum is that of pure water at 25 °C at every temperature, which is a rough stand-in for a hot or concentrated bath, and its own entropy is counted in the energy. Bringing molecules together costs a gas's entropy here, so a barrier from the separate reactants probably grows too fast with temperature, by roughly 15 kJ/mol in 100 K, and these rates give no reliable activation energy."}, "known_errors": "These calculations missed their check against measurements, in every method. On 31 measured rates of molecules in water, ωB97M-V's barriers are 13 kJ/mol (17%) off on average, which is over a hundredfold in rate. It orders 49 of 53 clearly different pairs of molecules' rates rightly, but its differences are about as far off as the measured ones are large. Against 19 etch rates of Si, Ge and their compounds, each taken as one site's barrier, it's 27 kJ/mol (30%) off, and orders only 16 of 21 clear pairs rightly, so it doesn't predict selectivities. Its 22 activation energies are 30 kJ/mol (51%) too low on average. No molecule tested an oxidation, fluoride's attack on Si, or any bond of Si or Ge but Si–O, and nothing tested HfO₂, ZrO₂, a low-k film or any III–V compound but AlN. For bonds of Ge, ωB97M-V rightly makes SiGe slower than Si in TMAH, but with a barrier 40 kJ/mol (46%) too high. That of Ge in H₂O₂ is 57 (83%) too high, which wrongly makes it slower than Si there, though it really etches far faster. In our oxidations by peroxides, ωB97M-V is on average 14 kJ/mol (about 12% of the barrier) above CCSD(T) at 100 highest saddles whose O–O is over 1.7 Å, by up to 49, but on average level with it at 292 shorter ones. So a barrier with a long O–O is probably too high, and its choice between two mechanisms with unlike O–O lengths is unreliable. The products' complex is the lowest oxidised form that was found, which may lie further steps beyond the last saddle. In our own tests, three new searches in place of the one, with an earlier and less thorough way of following them up, moved 102 barriers by 4 kJ/mol (6%) on average, 13 of them by over 10, and by at most 26. Converging and vibrating the structures again in a triple-zeta basis on every atom moved 21 smaller cases' barriers by 1.2 kJ/mol (1.4%) on average, and by at most 4. The forces leave out the grid's response. Adding it, on a finer grid, moved 34 structures' free energies by 0.3 kJ/mol on average (0.4% of a typical barrier), and by at most 3.", "separate_reactants": {"about": "The zero of every level is the cluster alone at 1 mol/L, and the etchant together with its waters at 1 mol/L, each in the continuum.", "cluster": {"centre": "Ge2", "centre's_charge": 1.45, "centre's_neighbours": [{"atoms": "Ge2–Si5", "group": "SiH₃, which leaves", "length_ang": 2.403, "bond_order": 0.9, "charge": 0.47}, {"atoms": "Ge2–O1", "group": "OH", "length_ang": 1.777, "bond_order": 0.81, "charge": -0.86, "hydrogen_bonds_accepted": 0, "angle_from_the_leaving_atom": 124}, {"atoms": "Ge2–F3", "group": "F", "length_ang": 1.781, "bond_order": 0.61, "charge": -0.59, "hydrogen_bonds_accepted": 0, "angle_from_the_leaving_atom": 113}, {"atoms": "Ge2–F4", "group": "F", "length_ang": 1.774, "bond_order": 0.63, "charge": -0.58, "hydrogen_bonds_accepted": 0, "angle_from_the_leaving_atom": 114}], "highest_filled_eV": -11.091, "lowest_empty_eV": 0.636, "imaginary_modes_counted_as_real_per_cm": ["46i"]}, "etchant_with_its_waters": {"molecules": "C₂H₄O₃ + 3 H₂O", "highest_filled_eV": -11.032}}, "mechanism": "oxidation in several steps", "lowest_path_found": [{"point": "the reactants' complex", "molecules": "GeSiH₄OF₂ + C₂H₄O₃ + 3 H₂O", "free_energy_at_25_C_kJ_per_mol": {"ωB97M-V": 18.9, "PBE0-D3(BJ)": 19.5, "r²SCAN-D4": 15.2, "LC-ωPBE-D3(BJ)": 20.9, "ωB97M-V in C-PCM": 15.6}, "energy_without_thermal_terms_by_ωB97M-V_kJ_per_mol": -39.8, "centre": "Ge2", "centre's_charge": 1.41, "centre's_neighbours": [{"atoms": "Ge2–Si5", "group": "SiH₃, which leaves", "length_ang": 2.396, "bond_order": 0.9, "charge": 0.47}, {"atoms": "Ge2–O1", "group": "OH", "length_ang": 1.775, "bond_order": 0.8, "charge": -0.84, "hydrogen_bonds_accepted": 1, "angle_from_the_leaving_atom": 124}, {"atoms": "Ge2–F3", "group": "F", "length_ang": 1.784, "bond_order": 0.61, "charge": -0.59, "hydrogen_bonds_accepted": 0, "angle_from_the_leaving_atom": 113}, {"atoms": "Ge2–F4", "group": "F", "length_ang": 1.782, "bond_order": 0.61, "charge": -0.59, "hydrogen_bonds_accepted": 0, "angle_from_the_leaving_atom": 114}]}, {"point": "held point 1", "what": "No lower saddle was found for this part, in which Si5–O6 forms, Ge2–Si5 breaks, H18 moves from O6 to O11 and H23 moves from O11 to O13. In its place this is the structure relaxed with Si5–O6 held apart, from which DFT falls to the bonded side when it's let go.", "force_left_on_that_bond_eV_per_ang": 0.07, "free_energy_at_25_C_kJ_per_mol": {"ωB97M-V": 32.0, "PBE0-D3(BJ)": 32.0, "r²SCAN-D4": 32.5, "LC-ωPBE-D3(BJ)": 32.0, "ωB97M-V in C-PCM": 35.9}, "energy_without_thermal_terms_by_ωB97M-V_kJ_per_mol": -14.8, "centre": "Ge2", "centre's_charge": 1.45, "centre's_neighbours": [{"atoms": "Ge2–Si5", "group": "SiH₃, which leaves", "length_ang": 2.405, "bond_order": 0.89, "charge": 0.46}, {"atoms": "Ge2–O1", "group": "OH", "length_ang": 1.778, "bond_order": 0.81, "charge": -0.86, "hydrogen_bonds_accepted": 0, "angle_from_the_leaving_atom": 124}, {"atoms": "Ge2–F3", "group": "F", "length_ang": 1.775, "bond_order": 0.62, "charge": -0.58, "hydrogen_bonds_accepted": 0, "angle_from_the_leaving_atom": 114}, {"atoms": "Ge2–F4", "group": "F", "length_ang": 1.783, "bond_order": 0.61, "charge": -0.59, "hydrogen_bonds_accepted": 0, "angle_from_the_leaving_atom": 113}], "other_changing_bonds": [{"atoms": "Si5–O6", "length_ang": 3.368, "bond_order": 0}], "other_imaginary_modes_counted_as_real_per_cm": ["14i"]}, {"point": "intermediate 1", "what": "an intermediate with the bond broken and nothing in its place", "molecules": "SiC₂H₆O₃ + GeHOF₂⁻ + H₃O⁺ + 2 H₂O", "free_energy_at_25_C_kJ_per_mol": {"ωB97M-V": -14.2, "PBE0-D3(BJ)": 2.0, "r²SCAN-D4": -8.0, "LC-ωPBE-D3(BJ)": 14.0, "ωB97M-V in C-PCM": -13.4}, "energy_without_thermal_terms_by_ωB97M-V_kJ_per_mol": -73.3, "centre": "Ge2", "centre's_charge": 0.93, "centre's_neighbours": [{"atoms": "Ge2–Si5", "group": "SiH₃(O), which leaves", "length_ang": 3.947, "bond_order": 0, "charge": 1.0}, {"atoms": "Ge2–O1", "group": "OH", "length_ang": 1.953, "bond_order": 0.59, "charge": -0.78, "hydrogen_bonds_accepted": 2, "angle_from_the_leaving_atom": 89}, {"atoms": "Ge2–F3", "group": "F", "length_ang": 1.872, "bond_order": 0.57, "charge": -0.65, "hydrogen_bonds_accepted": 0, "angle_from_the_leaving_atom": 103}, {"atoms": "Ge2–F4", "group": "F", "length_ang": 1.874, "bond_order": 0.57, "charge": -0.65, "hydrogen_bonds_accepted": 0, "angle_from_the_leaving_atom": 165}], "imaginary_modes_counted_as_real_per_cm": ["17i"]}, {"point": "saddle 1", "what": "Between the two ends of its descents, H24 moves from O12 to O13 and H26 moves from O13 to O1.", "unstable_mode_per_cm": "472i", "that_mode_mostly_changes": ["O13–H24", "O12–H24"], "free_energy_at_25_C_kJ_per_mol": {"ωB97M-V": -12.4, "PBE0-D3(BJ)": 1.7, "r²SCAN-D4": -12.4, "LC-ωPBE-D3(BJ)": 15.0, "ωB97M-V in C-PCM": -9.7}, "energy_without_thermal_terms_by_ωB97M-V_kJ_per_mol": -68.9, "centre": "Ge2", "centre's_charge": 0.92, "centre's_neighbours": [{"atoms": "Ge2–Si5", "group": "SiH₃(O), which leaves", "length_ang": 4.498, "bond_order": 0, "charge": 1.01}, {"atoms": "Ge2–O1", "group": "OH", "length_ang": 1.895, "bond_order": 0.69, "charge": -0.84, "hydrogen_bonds_accepted": 1, "angle_from_the_leaving_atom": 67}, {"atoms": "Ge2–F3", "group": "F", "length_ang": 1.873, "bond_order": 0.57, "charge": -0.63, "hydrogen_bonds_accepted": 0, "angle_from_the_leaving_atom": 39}, {"atoms": "Ge2–F4", "group": "F", "length_ang": 1.913, "bond_order": 0.52, "charge": -0.61, "hydrogen_bonds_accepted": 1, "angle_from_the_leaving_atom": 65}], "other_changing_bonds": [{"atoms": "O1–H26", "length_ang": 1.527, "bond_order": 0.19}, {"atoms": "O12–H24", "length_ang": 1.165, "bond_order": 0.46}, {"atoms": "O13–H24", "length_ang": 1.257, "bond_order": 0.38}, {"atoms": "O13–H26", "length_ang": 1.031, "bond_order": 0.65}]}, {"point": "intermediate 2", "what": "an intermediate with the bond broken and nothing in its place", "molecules": "SiC₂H₆O₃ + GeH₂OF₂ + 3 H₂O", "free_energy_at_25_C_kJ_per_mol": {"ωB97M-V": -37.1, "PBE0-D3(BJ)": -14.0, "r²SCAN-D4": -23.7, "LC-ωPBE-D3(BJ)": -0.6, "ωB97M-V in C-PCM": -37.5}, "energy_without_thermal_terms_by_ωB97M-V_kJ_per_mol": -94.3, "centre": "Ge2", "centre's_charge": 0.99, "centre's_neighbours": [{"atoms": "Ge2–Si5", "group": "SiH₃(O), which leaves", "length_ang": 4.129, "bond_order": 0, "charge": 1.01}, {"atoms": "Ge2–O1", "group": "OH₂", "length_ang": 2.038, "bond_order": 0.5, "charge": -0.69, "hydrogen_bonds_accepted": 0, "angle_from_the_leaving_atom": 87}, {"atoms": "Ge2–F3", "group": "F", "length_ang": 1.879, "bond_order": 0.56, "charge": -0.6, "hydrogen_bonds_accepted": 1, "angle_from_the_leaving_atom": 173}, {"atoms": "Ge2–F4", "group": "F", "length_ang": 1.875, "bond_order": 0.57, "charge": -0.6, "hydrogen_bonds_accepted": 1, "angle_from_the_leaving_atom": 94}], "imaginary_modes_counted_as_real_per_cm": ["4i"]}, {"point": "saddle 2", "what": "Between the two ends of its descents, Ge2–O6 forms, Ge2–O7 forms, O6–O7 breaks and H14 moves from O1 to O10.", "unstable_mode_per_cm": "417i", "that_mode_mostly_changes": ["O6–O7", "Ge2–O6"], "free_energy_at_25_C_kJ_per_mol": {"ωB97M-V": 28.5, "PBE0-D3(BJ)": 22.5, "r²SCAN-D4": -14.4, "LC-ωPBE-D3(BJ)": 67.8, "ωB97M-V in C-PCM": 26.8}, "energy_without_thermal_terms_by_ωB97M-V_kJ_per_mol": -31.4, "centre": "Ge2", "centre's_charge": 1.06, "centre's_neighbours": [{"atoms": "Ge2–Si5", "group": "SiH₃(O), which leaves", "length_ang": 3.185, "bond_order": 0.12, "charge": 0.95}, {"atoms": "Ge2–O1", "group": "OH", "length_ang": 1.866, "bond_order": 0.68, "charge": -0.82, "hydrogen_bonds_accepted": 1, "angle_from_the_leaving_atom": 112}, {"atoms": "Ge2–F3", "group": "F", "length_ang": 1.879, "bond_order": 0.52, "charge": -0.6, "hydrogen_bonds_accepted": 1, "angle_from_the_leaving_atom": 143}, {"atoms": "Ge2–F4", "group": "F", "length_ang": 1.87, "bond_order": 0.54, "charge": -0.6, "hydrogen_bonds_accepted": 1, "angle_from_the_leaving_atom": 111}, {"atoms": "Ge2–O6", "group": "O(O)(Si)", "length_ang": 2.315, "bond_order": 0.3, "charge": -0.53, "hydrogen_bonds_accepted": 0, "angle_from_the_leaving_atom": 32}, {"atoms": "Ge2–O7", "group": "O(C)(O)", "length_ang": 3.831, "bond_order": 0.13, "charge": -0.27, "hydrogen_bonds_accepted": 0, "angle_from_the_leaving_atom": 44}], "other_changing_bonds": [{"atoms": "O1–H18", "length_ang": 1.435, "bond_order": 0.25}, {"atoms": "O6–O7", "length_ang": 1.631, "bond_order": 0.76}]}, {"point": "the products' complex", "molecules": "GeSiH₆O₃F₂ + C₂H₄O₂ + 2 H₂O", "free_energy_at_25_C_kJ_per_mol": {"ωB97M-V": -426.3, "PBE0-D3(BJ)": -406.7, "r²SCAN-D4": -422.3, "LC-ωPBE-D3(BJ)": -423.5, "ωB97M-V in C-PCM": -422.8}, "energy_without_thermal_terms_by_ωB97M-V_kJ_per_mol": -501.4, "centre": "Ge2", "centre's_charge": 1.85, "centre's_neighbours": [{"atoms": "Ge2–Si5", "group": "SiH₃(O), which leaves", "length_ang": 3.14, "bond_order": 0, "charge": 1.02}, {"atoms": "Ge2–O1", "group": "OH", "length_ang": 1.787, "bond_order": 0.74, "charge": -0.83, "hydrogen_bonds_accepted": 1}, {"atoms": "Ge2–F3", "group": "F", "length_ang": 1.821, "bond_order": 0.54, "charge": -0.61, "hydrogen_bonds_accepted": 0}, {"atoms": "Ge2–F4", "group": "F", "length_ang": 1.768, "bond_order": 0.61, "charge": -0.58, "hydrogen_bonds_accepted": 0}, {"atoms": "Ge2–O6", "group": "O(Si)", "length_ang": 1.766, "bond_order": 0.73, "charge": -0.98, "hydrogen_bonds_accepted": 0}, {"atoms": "Ge2–O13", "group": "OH₂", "length_ang": 1.989, "bond_order": 0.42, "charge": -0.69, "hydrogen_bonds_accepted": 0}]}], "barrier": {"at_25_C_kJ_per_mol": {"ωB97M-V": 68.0, "PBE0-D3(BJ)": 38.4, "r²SCAN-D4": 32.5, "LC-ωPBE-D3(BJ)": 74.1, "ωB97M-V in C-PCM": 64.2}, "range_over_the_methods_kJ_per_mol": 41.6, "that_range_as_percent_of_ωB97M-V's_barrier": 61, "by_ωB97M-V_it_runs": "from intermediate 3, a side well that is reached more easily than that top, to saddle 2", "its_parts_by_ωB97M-V_kJ_per_mol": {"energy_in_a_vacuum": 56.4, "the_continuum": 17.6, "zero_point_energy": -7.6, "thermal_enthalpy": -2.7, "minus_T_times_entropy": 4.3}, "the_same_rise_by_the_structures'_B3LYP-D4_kJ_per_mol": 30.7}, "rates": [{"celsius": 25, "barrier_by_ωB97M-V_kJ_per_mol": 68.0, "log10_of_the_rate_per_second_with_1_mol_per_L_of_etchant": {"ωB97M-V": 0.9, "PBE0-D3(BJ)": 6.1, "r²SCAN-D4": 7.1, "LC-ωPBE-D3(BJ)": -0.2, "ωB97M-V in C-PCM": 1.5}}, {"celsius": 80, "barrier_by_ωB97M-V_kJ_per_mol": 68.6, "log10_of_the_rate_per_second_with_1_mol_per_L_of_etchant": {"ωB97M-V": 2.7, "PBE0-D3(BJ)": 6.8, "r²SCAN-D4": 6.8, "LC-ωPBE-D3(BJ)": 1.2, "ωB97M-V in C-PCM": 3.1}}], "another_path": {"mechanism": "oxidation in several steps", "points": ["the reactants' complex", {"point": "held point 2", "what": "No lower saddle was found for this part, in which Si5–O6 forms, Ge2–Si5 breaks, H18 moves from O6 to O11, H22 moves from O11 to O12, H24 moves from O12 to O13 and H27 moves from O13 to O1. In its place this is the structure relaxed with Si5–O6 held apart, from which DFT falls to the bonded side when it's let go.", "force_left_on_that_bond_eV_per_ang": 0.07, "free_energy_at_25_C_kJ_per_mol": {"ωB97M-V": 39.8, "PBE0-D3(BJ)": 38.3, "r²SCAN-D4": 38.6, "LC-ωPBE-D3(BJ)": 38.7, "ωB97M-V in C-PCM": 44.8}, "energy_without_thermal_terms_by_ωB97M-V_kJ_per_mol": -11.7, "centre": "Ge2", "centre's_charge": 1.45, "centre's_neighbours": [{"atoms": "Ge2–Si5", "group": "SiH₃, which leaves", "length_ang": 2.405, "bond_order": 0.89, "charge": 0.45}, {"atoms": "Ge2–O1", "group": "OH", "length_ang": 1.79, "bond_order": 0.76, "charge": -0.84, "hydrogen_bonds_accepted": 1, "angle_from_the_leaving_atom": 121}, {"atoms": "Ge2–F3", "group": "F", "length_ang": 1.773, "bond_order": 0.63, "charge": -0.58, "hydrogen_bonds_accepted": 0, "angle_from_the_leaving_atom": 114}, {"atoms": "Ge2–F4", "group": "F", "length_ang": 1.779, "bond_order": 0.63, "charge": -0.58, "hydrogen_bonds_accepted": 0, "angle_from_the_leaving_atom": 115}], "other_changing_bonds": [{"atoms": "Si5–O6", "length_ang": 3.368, "bond_order": 0}]}, "intermediate 2", "saddle 2", "the products' complex"], "barrier_at_25_C_kJ_per_mol": {"ωB97M-V": 68.0, "PBE0-D3(BJ)": 38.4, "r²SCAN-D4": 38.6, "LC-ωPBE-D3(BJ)": 74.1, "ωB97M-V in C-PCM": 64.2}}, "other_minima": [{"point": "intermediate 3", "what": "an intermediate with the bond broken and nothing in its place", "molecules": "SiC₂H₈O₄ + GeH₂OF₂ + 2 H₂O", "free_energy_at_25_C_kJ_per_mol": {"ωB97M-V": -39.5, "PBE0-D3(BJ)": -15.9, "r²SCAN-D4": -23.4, "LC-ωPBE-D3(BJ)": -6.3, "ωB97M-V in C-PCM": -37.1}, "energy_without_thermal_terms_by_ωB97M-V_kJ_per_mol": -105.3, "centre": "Ge2", "centre's_charge": 1.0, "centre's_neighbours": [{"atoms": "Ge2–Si5", "group": "SiH₃(O)(O), which leaves", "length_ang": 4.654, "bond_order": 0, "charge": 0.97}, {"atoms": "Ge2–O1", "group": "OH₂", "length_ang": 2.022, "bond_order": 0.5, "charge": -0.7, "hydrogen_bonds_accepted": 0, "angle_from_the_leaving_atom": 58}, {"atoms": "Ge2–F3", "group": "F", "length_ang": 1.893, "bond_order": 0.54, "charge": -0.59, "hydrogen_bonds_accepted": 1, "angle_from_the_leaving_atom": 46}, {"atoms": "Ge2–F4", "group": "F", "length_ang": 1.845, "bond_order": 0.61, "charge": -0.63, "hydrogen_bonds_accepted": 0, "angle_from_the_leaving_atom": 65}]}], "net_reaction": {"about": "That bond's reaction with the neutral reagent, between separate molecules in the continuum with no explicit water, each at 1 mol/L but for water, which is pure. The path's own products may differ from these, as by taking up water. Against eight measured equilibria, ωB97M-V's net reactions are 28 kJ/mol (109%) too favourable for the four in which HF replaces a borate's OH, and 6 (47%) off on average for the rest.", "smiles": "CC(=O)OO + [OH][Ge]([F])([F])[SiH3] >> CC(=O)O + [OH][Ge]([F])([F])[O][SiH3]", "free_energy_at_25_C_kJ_per_mol": {"ωB97M-V": -418.8, "PBE0-D3(BJ)": -398.9, "r²SCAN-D4": -403.6, "LC-ωPBE-D3(BJ)": -418.0, "CCSD(T)": -427.8, "ωB97M-V in C-PCM": -418.5}, "energy_without_thermal_terms_by_ωB97M-V_kJ_per_mol": -426.5}, "other_saddles_or_held_points": {"about": "These are the structures' own B3LYP-D4 energies, with no thermal terms, above the reactants' complex. None is on the paths above.", "list": [{"between": ["an intermediate with the bond broken and nothing in its place", "an intermediate with the bond broken and nothing in its place"], "is_a_saddle": true, "energy_kJ_per_mol": -67.0, "changing_bonds_ang": ["O–H 1.53", "O–H 1.03", "O–H 1.24", "O–H 1.18"]}, {"between": ["intermediate 3", "intermediate 2"], "is_a_saddle": false, "energy_kJ_per_mol": -47.3, "changing_bonds_ang": ["Si–O 3.37"]}, {"between": ["the products' complex", "an intermediate with the bond broken and nothing in its place"], "is_a_saddle": true, "energy_kJ_per_mol": -37.4, "changing_bonds_ang": ["O–H 1.02", "Ge–O 2.31", "O–O 1.67", "O–H 1.56"]}, {"between": ["an intermediate with the bond broken and nothing in its place", "an intermediate with the bond broken and nothing in its place"], "is_a_saddle": true, "energy_kJ_per_mol": -36.0, "changing_bonds_ang": ["O–H 1.16", "Si–O 2.21", "O–H 1.26"]}, {"between": ["the products' complex", "an intermediate with the bond broken and nothing in its place"], "is_a_saddle": true, "energy_kJ_per_mol": -28.3, "changing_bonds_ang": ["Ge–O 2.41", "O–O 1.64"]}, {"between": ["an intermediate with the bond broken and nothing in its place", "an intermediate with the bond broken and nothing in its place"], "is_a_saddle": true, "energy_kJ_per_mol": -24.7, "changing_bonds_ang": ["O–H 1.25", "O–H 1.17", "O–H 1.33", "O–H 1.11"]}, {"between": ["an intermediate with the bond broken and nothing in its place", "an intermediate with the bond broken and nothing in its place"], "is_a_saddle": false, "energy_kJ_per_mol": -23.4, "changing_bonds_ang": ["Si–O 3.37"]}, {"between": ["intermediate 3", "an intermediate with the bond broken and nothing in its place"], "is_a_saddle": true, "energy_kJ_per_mol": -13.7, "changing_bonds_ang": ["O–H 1.08", "Si–O 2.21", "O–H 1.39", "O–H 1.06", "O–H 1.45"]}, {"between": ["the products' complex", "intermediate 1"], "is_a_saddle": true, "energy_kJ_per_mol": -13.6, "changing_bonds_ang": ["Ge–O 2.40", "O–O 1.62", "O–H 1.55", "O–H 1.02"]}, {"between": ["the reactants' complex", "an adduct"], "is_a_saddle": true, "energy_kJ_per_mol": 18.5, "changing_bonds_ang": ["Ge–O 2.17", "O–H 1.24", "O–H 1.17"]}, {"between": ["intermediate 2", "an intermediate with the bond whole"], "is_a_saddle": true, "energy_kJ_per_mol": 32.1, "changing_bonds_ang": ["O–H 1.55", "Ge–Si 2.56", "Si–O 1.83", "O–H 1.02"]}, {"between": ["an intermediate with the bond whole", "an adduct"], "is_a_saddle": true, "energy_kJ_per_mol": 34.3, "changing_bonds_ang": ["Ge–O 2.67", "Si–O 2.24"]}, {"between": ["intermediate 2", "a side reaction's product"], "is_a_saddle": true, "energy_kJ_per_mol": 49.5, "changing_bonds_ang": ["O–H 1.50", "Ge–Si 2.59", "Ge–O 2.89", "Si–H 1.58", "O–O 1.71", "O–H 1.74", "O–H 1.04"]}, {"between": ["the products' complex", "an adduct"], "is_a_saddle": true, "energy_kJ_per_mol": 56.9, "changing_bonds_ang": ["Ge–Si 2.51", "Si–O 2.25", "O–O 1.65"]}, {"between": ["the products' complex", "an adduct"], "is_a_saddle": true, "energy_kJ_per_mol": 61.4, "changing_bonds_ang": ["O–H 1.03", "Ge–Si 2.50", "Si–O 2.36", "O–O 1.67", "O–H 1.54"]}, {"between": ["the products' complex", "an adduct"], "is_a_saddle": true, "energy_kJ_per_mol": 66.9, "changing_bonds_ang": ["Ge–Si 2.52", "Si–O 2.53", "O–O 1.73"]}]}, "starts_in_the_search": 12558, "doubts": ["Some of these results are doubtful; see the notes after them."], "series": ["Ge–SiH₃, with OH or F on the centre, in which what changes is the number of F groups on the centre", "Ge(OH)F₂–SiH₃ with each etchant"], "structures_ang": {"the separate cluster": ["O -1.035 1.188 -1.608", "Ge 0.016 -0.058 -0.899", "F -0.536 -1.577 -1.648", "F 1.486 0.200 -1.857", "Si 0.407 -0.277 1.462", "H -1.753 1.467 -1.014", "H 0.933 1.030 1.906", "H -0.906 -0.601 2.056", "H 1.389 -1.372 1.602"], "the reactants' complex": ["O 1.555 -0.057 1.269", "Ge 2.366 -0.894 -0.070", "F 4.020 -0.963 0.598", "F 2.657 0.362 -1.299", "Si 1.650 -2.998 -0.965", "O -0.128 -0.465 -1.271", "O -1.449 -0.944 -1.018", "C -1.830 -0.844 0.274", "C -3.201 -1.411 0.466", "O -1.135 -0.363 1.147", "O -0.511 2.005 -1.823", "O -0.706 3.229 0.564", "O 1.801 2.679 1.490", "H 0.571 -0.136 1.187", "H 2.666 -3.997 -0.570", "H 1.583 -2.828 -2.431", "H 0.335 -3.276 -0.355", "H -0.289 0.524 -1.512", "H -3.805 -0.679 1.022", "H -3.683 -1.662 -0.486", "H -3.107 -2.318 1.084", "H -0.634 2.481 -0.955", "H -1.330 2.151 -2.321", "H 0.185 3.057 0.965", "H -1.332 2.756 1.133", "H 1.794 1.693 1.454", "H 1.958 2.898 2.421"], "held point 1": ["O 1.376 4.672 2.773", "Ge 1.811 2.978 3.097", "F 3.579 3.127 3.137", "F 1.512 2.780 4.843", "Si 1.009 1.114 1.804", "O 0.158 -1.591 -0.011", "O 1.156 -1.468 -1.028", "C 0.892 -0.488 -1.921", "C 2.024 -0.340 -2.890", "O -0.122 0.179 -1.907", "O -1.404 -3.414 -1.005", "O -2.477 0.346 -0.408", "O -3.718 -2.011 -1.053", "H 0.478 4.771 2.413", "H -0.464 1.188 1.877", "H 1.570 -0.078 2.470", "H 1.540 1.332 0.445", "H -0.439 -2.330 -0.381", "H 1.611 -0.248 -3.904", "H 2.728 -1.179 -2.833", "H 2.553 0.596 -2.646", "H -1.486 -4.200 -0.442", "H -2.304 -2.991 -1.009", "H -2.291 0.410 0.542", "H -1.597 0.228 -0.828", "H -4.355 -2.246 -0.361", "H -3.340 -1.138 -0.774"], "intermediate 1": ["O -0.035 -1.927 -1.396", "Ge 0.810 -0.515 -2.448", "F -0.811 0.368 -2.757", "F 0.623 -1.550 -4.000", "Si 2.109 1.131 0.895", "O 0.486 0.914 0.399", "O -0.035 2.200 0.011", "C -1.384 2.216 0.025", "C -1.899 3.552 -0.404", "O -2.060 1.257 0.341", "O 0.156 -1.980 2.402", "O 1.711 -3.023 0.442", "O -1.486 -1.335 0.537", "H -0.483 -2.571 -1.971", "H 2.871 1.776 -0.193", "H 2.131 1.955 2.122", "H 2.515 -0.265 1.132", "H 1.143 -2.673 -0.287", "H -2.446 3.415 -1.349", "H -2.610 3.907 0.357", "H -1.092 4.281 -0.543", "H -0.899 -1.562 1.348", "H 0.812 -2.413 1.792", "H -0.160 -2.683 2.990", "H 2.550 -2.546 0.355", "H -0.897 -1.582 -0.318", "H -1.620 -0.346 0.519"], "saddle 1": ["O -1.170 -0.967 -1.390", "Ge -1.382 -2.840 -1.206", "F -2.462 -2.657 0.313", "F 0.174 -3.032 -0.109", "Si -1.512 -0.662 2.728", "O -0.837 -0.004 1.296", "O -1.158 1.398 1.222", "C -0.082 2.123 0.811", "C -0.459 3.563 0.662", "O 0.998 1.626 0.587", "O 1.906 -1.068 0.441", "O 2.721 -0.628 -1.936", "O 0.614 -0.031 -2.966", "H -1.055 -0.548 -0.513", "H -2.986 -0.644 2.648", "H -0.937 -2.017 2.740", "H -1.037 0.165 3.857", "H 1.226 -1.771 0.313", "H 0.337 4.180 1.102", "H -1.426 3.786 1.129", "H -0.515 3.784 -0.416", "H 3.077 -1.449 -2.316", "H 1.405 -0.247 0.627", "H 1.725 -0.362 -2.477", "H 2.454 -0.836 -0.958", "H -0.119 -0.417 -2.353", "H 0.499 -0.446 -3.836"], "intermediate 2": ["O -0.606 1.653 -0.262", "Ge -2.357 0.625 -0.447", "F -3.060 1.699 0.926", "F -1.805 -0.675 0.786", "Si -0.648 -1.290 -3.681", "O -0.366 -0.838 -2.053", "O 0.744 -1.609 -1.548", "C 1.749 -0.815 -1.093", "C 2.903 -1.650 -0.640", "O 1.683 0.394 -1.092", "O 0.602 -0.879 2.032", "O 0.363 1.865 2.117", "O -2.051 2.254 3.376", "H 0.133 1.220 -0.754", "H -0.967 -2.732 -3.736", "H -1.802 -0.433 -4.012", "H 0.556 -0.976 -4.477", "H -0.244 1.787 0.692", "H 2.610 -2.693 -0.466", "H 3.667 -1.618 -1.434", "H 3.324 -1.204 0.270", "H -0.274 -0.913 1.590", "H 0.493 -1.390 2.848", "H 0.549 0.903 2.242", "H -0.429 2.046 2.679", "H -2.257 3.171 3.613", "H -2.512 2.099 2.522"], "saddle 2": ["O -0.025 1.279 0.187", "Ge -1.544 0.507 -0.574", "F -2.690 1.717 0.295", "F -1.817 -0.804 0.732", "Si -0.900 -0.800 -3.406", "O -0.135 -0.812 -1.852", "O 1.230 -1.681 -2.055", "C 2.228 -1.136 -1.380", "C 3.491 -1.947 -1.540", "O 2.160 -0.114 -0.713", "O -0.595 -0.906 3.142", "O 0.010 1.563 2.665", "O -2.274 2.777 2.747", "H 0.774 0.816 -0.164", "H -2.261 -1.364 -3.298", "H -0.932 0.578 -3.939", "H -0.063 -1.659 -4.266", "H 0.057 1.460 1.609", "H 4.259 -1.289 -1.975", "H 3.823 -2.255 -0.537", "H 3.348 -2.828 -2.176", "H -1.100 -0.991 2.301", "H -1.242 -1.056 3.849", "H -0.194 0.618 2.987", "H -0.845 2.099 2.812", "H -2.233 3.746 2.705", "H -2.529 2.484 1.843"], "the products' complex": ["O 1.655 1.938 -1.024", "Ge 0.039 2.439 -0.452", "F 0.678 3.160 1.094", "F -0.535 4.018 -1.002", "Si -1.419 1.043 1.953", "O -1.119 1.380 0.358", "O 1.499 -1.796 0.565", "C 0.274 -2.124 0.915", "C 0.179 -2.762 2.270", "O -0.708 -1.941 0.194", "O -0.890 -0.825 -2.250", "O 1.878 -0.711 -1.763", "O -0.713 1.726 -2.149", "H 2.339 2.185 -0.378", "H -0.228 0.442 2.597", "H -1.815 2.267 2.689", "H -2.539 0.075 1.970", "H 1.860 0.252 -1.551", "H -0.867 -2.825 2.593", "H 0.604 -3.777 2.209", "H 0.776 -2.196 3.000", "H -0.861 -1.245 -1.350", "H -1.660 -1.192 -2.709", "H 1.570 -1.384 -0.368", "H 1.054 -0.854 -2.267", "H -0.240 2.006 -2.952", "H -0.811 0.703 -2.193"], "held point 2": ["O 0.416 2.051 3.609", "Ge 0.797 2.536 1.929", "F 2.566 2.532 2.037", "F 0.481 4.286 1.893", "Si -0.075 1.299 0.060", "O -1.332 -0.912 -2.149", "O -0.080 -1.142 -2.811", "C 0.165 -0.219 -3.763", "C 1.478 -0.496 -4.436", "O -0.591 0.695 -4.015", "O -1.073 -2.559 -0.155", "O -1.603 -1.428 2.243", "O 0.606 -0.763 3.729", "H -0.524 2.165 3.831", "H -1.529 1.232 0.300", "H 0.606 -0.006 0.148", "H 0.288 2.070 -1.145", "H -1.245 -1.573 -1.381", "H 1.292 -0.633 -5.512", "H 1.975 -1.383 -4.026", "H 2.122 0.387 -4.310", "H -1.272 -2.137 0.724", "H -1.653 -3.334 -0.209", "H -0.814 -1.175 2.786", "H -2.139 -0.623 2.182", "H 0.548 -1.084 4.642", "H 0.592 0.216 3.800"], "intermediate 3": ["O 0.319 -1.300 -2.365", "Ge 0.536 -0.168 -4.027", "F -0.310 1.323 -3.222", "F 2.211 0.344 -3.447", "Si 0.663 1.672 0.246", "O 1.151 0.386 1.407", "O 0.204 0.305 2.488", "C -0.602 -0.776 2.418", "C -1.552 -0.804 3.577", "O -0.545 -1.595 1.523", "O 2.041 -1.613 -0.388", "O 0.181 3.019 -1.290", "O -1.909 -1.406 -0.977", "H -2.361 -0.548 -0.990", "H 0.732 2.851 1.130", "H 1.846 1.327 -0.565", "H -0.681 1.149 -0.056", "H -1.533 -1.473 -0.076", "H -1.434 -1.766 4.098", "H -2.577 -0.756 3.177", "H -1.384 0.026 4.273", "H -0.573 -1.314 -1.891", "H 1.668 -1.121 0.375", "H 2.003 -2.547 -0.130", "H 0.009 2.487 -2.110", "H 1.030 -1.368 -1.652", "H 0.868 3.666 -1.525"]}, "notes_on_the_results": {"doubts": ["The structures' own method gives a barrier 37 kJ/mol lower, so ωB97M-V's own saddle may lie elsewhere."]}, "run_times": ["search by a learned potential (OrbMol-v2) plus a model of solvation, 3 runs (27 atoms): 419 to 973 s each on 32 vCPUs (AMD EPYC).", "convergence of saddles, with the descents to their ends, by B3LYP-D4 in C-PCM water, in PySCF, 33 runs (27 atoms): 65 to 3,189 s each on 8 vCPUs (AMD EPYC, Intel Xeon).", "relaxation of the lowest candidates by B3LYP-D4 in C-PCM water, in PySCF, 7 runs (27 atoms): 442 to 742 s each on 8 vCPUs (AMD EPYC, Intel Xeon).", "vibrations by B3LYP-D4 in C-PCM water, in PySCF, 10 runs (27 atoms): 546 to 1,119 s each on 32 vCPUs (AMD EPYC, Intel Xeon).", "def2-TZVPD single points in PySCF, in four functionals in SMD water, and in ωB97M-V also in C-PCM and a vacuum, 16 runs (27 atoms): 535 to 1,030 s each on 8 vCPUs (AMD EPYC, Intel Xeon).", "search by a learned potential (OrbMol-v2) plus a model of solvation, 4 runs (8 to 10 atoms): 22 to 279 s each on 4 vCPUs (AMD EPYC).", "relaxation of the lowest candidates by B3LYP-D4 in C-PCM water, in PySCF, 5 runs (8 to 18 atoms): 30 to 246 s each on 4 vCPUs (AMD EPYC).", "vibrations by B3LYP-D4 in C-PCM water, in PySCF, 4 runs (8 to 10 atoms): 50 to 223 s each on 4 vCPUs (AMD EPYC, Intel Xeon).", "search by a learned potential (OrbMol-v2) plus a model of solvation, 2 runs (18 atoms): 284 to 634 s each on 16 vCPUs (AMD EPYC).", "vibrations by B3LYP-D4 in C-PCM water, in PySCF (18 atoms): 214 s on 16 vCPUs (AMD EPYC).", "def2-TZVPD single points in PySCF, in four functionals in SMD water, and in ωB97M-V also in C-PCM and a vacuum, 5 runs (8 to 18 atoms): 44 to 325 s each on 4 vCPUs (AMD EPYC)."]}